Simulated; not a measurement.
{"formula": "U2Re2C3", "space_group": "C2/m", "property": "magnetic ground state among collinear orders", "method": {"name": "r²SCAN", "program": "dft", "known_error": "On compounds of Ce, Yb and the actinides in our tests, it told rightly whether a magnet has a net moment or is an antiferromagnet in 29 of 41, and gave moments to 30 of 43 that have no magnetic order."}, "notes": ["The moments are spins alone, and a site's is that within a sphere whose radius is about 0.4 of its atom's shortest bond.", "A label such as C2 counts that element's sites, in the structure's order.", "The values with spin–orbit coupling rest on a further run, with no atom moved and the spins started along c. All the others leave it out.", "A partly filled 5f shell has several states in r²SCAN, and a calculation can end in one that is up to 0.1 eV per atom above the lowest, with another gap and another ranking of the magnetic orders. In our tests, r²SCAN's volumes for metals with moments on uranium ran from 4% too small to 7% too large. In our tests against measurement, r²SCAN bound uranium's carbides too weakly, by 0.05 to 0.3 eV per atom, and most where they have least carbon.", "The moments on uranium are the spins alone, without the orbital moment, which opposes the spin and is usually as large or larger. The real moments on uranium, and their order, may be quite different, and in many such metals they vanish.", "The fillings of the 5f orbitals in these states weren't compared, so some of the difference between them may not be a coupling of the spins.", "DFT can miss strong correlation in the 5f bands of uranium, so the real states at the Fermi level may be quite different.", "r²SCAN can give a metal moments that are too large, or that the real one lacks, and can choose the wrong order."], "caution": "Some of these results are doubtful; see the notes after them.", "structure": {"cell": {"a": 11.414, "b": 3.116, "c": 5.662, "beta": 104.42}, "sites": [["U", "4i", 0.3982, 0, 0.6674], ["Re", "4i", 0.1564, 0, 0.8823], ["C", "2a", 0, 0, 0], ["C", "4i", 0.2569, 0, 0.2589]], "relaxed_in": "r²SCAN", "starting_structure": "a calculated one from the Materials Project"}, "values": {"magnetic_order": "antiferromagnetic", "kind_of_order_is_decided_in_this_method": true, "net_moment_μB_per_formula_unit": 0.0, "site_moments_μB": {"U": [1.55, -1.55], "C2": [0.04, -0.04]}, "with_spin_orbit": {"sizes_of_spin_moments_μB": {"U": 1.35}}, "without_it_on_the_same_k_points": {"sizes_of_spin_moments_μB": {"U": 1.55}}, "list_of_orders": [{"order": "the ground state's order (spins opposed in none of the U–U pairs at 3.09 Å, all at 3.40 Å, none at 3.77 Å and all at 3.86 Å)", "energy_meV_per_magnetic_atom": -71}, {"order": "spins opposed in none of the U–U pairs at 3.09 Å, all at 3.40 Å, all at 3.77 Å and all at 3.86 Å", "energy_meV_per_magnetic_atom": -44}, {"order": "spins opposed in none of the U–U pairs at 3.09 Å, none at 3.40 Å, none at 3.77 Å and all at 3.86 Å", "energy_meV_per_magnetic_atom": -23}, {"order": "spins opposed in none of the U–U pairs at 3.09 Å, all at 3.40 Å, all at 3.77 Å and none at 3.86 Å", "energy_meV_per_magnetic_atom": -19.0}, {"order": "parallel spins", "energy_meV_per_magnetic_atom": 0}, {"order": "spins opposed in all of the U–U pairs at 3.09 Å, all at 3.40 Å, half at 3.77 Å and none at 3.86 Å", "energy_meV_per_magnetic_atom": 27}]}, "ground_state": {"method": "r²SCAN", "program": "dft", "energy_above_hull_meV_per_atom": 109}, "notes_on_the_results": {"notes": ["By their coarse meshes of k-points, the list's energies can be several meV off.", "The crystal lies 109 meV per atom above another structure of this formula, one from the Materials Project in space group C2/m too but with its atoms arranged differently.", "Spins are parallel out to 3.12 Å, and opposed in all of the U–U pairs at 3.34 Å and in none at 3.78 Å. The spins form alternating (1 0 −1) layers, 2.7 Å apart.", "This is the lowest state found from 13 collinear starts. The list's distances and energies, per U, are from rougher runs with fewer k-points, on the structure relaxed from parallel spins. With the two compared states relaxed and with the full k-points, this state lies 83 meV per U below parallel spins. The list leaves out further states, from −15.5 up."]}}